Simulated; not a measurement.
{"title": "As (adatom) + Si (top layer) → As (top layer) + Si (adatom), on Si(001)-2×1, with its path", "sort": "an adatom's exchange into the top layer", "process": "epitaxy on Si from the vapour, or its doping, pretreatment or contamination", "equation": "As (adatom) + Si (top layer) → As (top layer) + Si (adatom)", "surface": "Si(001)-2×1: rows of dimers, eight to a cell. It is clean. Before the step it holds one adatom, in the lowest place that was found outside the top layer. The displaced atom ends wherever the lowest path that was found leaves it, which needn't be its own lowest place.", "series": [{"series": "an adatom's exchange into the top layer, as the dopant changes (crystal: Si; face: (001)-2×1; cover: none)", "what_changes": "the dopant", "here": "As"}, {"series": "an adatom's exchange into the top layer, as the crystal changes (dopant: As; face: (001)-2×1; cover: none)", "what_changes": "the crystal", "here": "Si"}, {"series": "an adatom's exchange into the top layer, as the crystal changes (dopant: As; face: (001)-2×1; cover: none; strain: that of growth on Si)", "what_changes": "the crystal", "here": "Si"}, {"series": "an adatom's exchange into the top layer, as the strain changes (dopant: As; crystal: Si; face: (001)-2×1; cover: none)", "what_changes": "the strain", "here": "none"}, {"series": "an adatom's exchange into the top layer, as the top layers change (dopant: As; crystal: Si; face: (001)-2×1; cover: none)", "what_changes": "the top layers", "here": "the crystal's own"}], "method": {"slab": "The slab has 7 atomic layers, and was built at the bulk's r²SCAN+rVV10 lattice constants. Its lowest two layers are held, as is the underside's ending of H. The top's reconstruction and cover were chosen, and weren't tested against others. For this record DFT relaxed all but the 64 held atoms of the slab's 145 (Si₁₁₂AsH₃₂), in a periodic cell of 15.37 by 15.37 Å at 90° (2.36 nm²) that is 22.5 Å high.", "dft": "Plane-wave PAW DFT in our DFT code, with a cutoff of 510 eV (around which the plane waves fade out), the single k-point (0.25, 0.25), Gaussian smearing of 0.02 eV and a dipole correction. Structures were converged on r²SCAN+rVV10's own forces, to 0.03 eV/Å unless a doubt says otherwise, by our optimiser, in which a learned potential only chooses the next point. Each energy is then a single point with a search for lower electronic states, magnetic ones included. The values in HSE06-D3(BJ), rev-vdW-DF2 and RPBE are such single points on r²SCAN+rVV10's structures, and not those methods' own minima or saddles. RPBE has no dispersion term, so can put a state that dispersion binds, as it does a large adsorbed molecule, far too high.", "search": "Paths were searched with the potential PET-MAD (PET-MAD-S 1.6, learned from r²SCAN without spin), with D3(BJ) added. It relaxed 48 chains of images to 8 given ends, and found 48 paths, repeats included. 3 of the lowest paths were then tried in DFT. A path, or another reaction altogether, may exist.", "zero_point_terms": "They are harmonic, from the vibrations of 6 atoms at and around the reacting bonds, with all the others held. Each is for r²SCAN+rVV10's own states, and needn't suit a method whose value is between others. ", "warnings": "The optimiser's points go through the program's interface for dynamics, which can warn of a trajectory's energy whenever the search jumps to an unrelated structure. A real change of electronic state at a given structure shows against its single point, and is then listed as a doubt."}, "known_errors": ["This sort of step hasn't been checked against measurements. Where 17 of our saddles' energies from the gas were set against experiments, mostly for small molecules on silicon and metals, r²SCAN+rVV10 was off by 0.38 eV on average (70% of their mean size), and too low in 16. On the same structures the error was 0.30 eV (55%) in rev-vdW-DF2, 0.28 eV (51%) in RPBE.", "In 94 random steps of this kind, a second search with two to four times the tries found a path more than 0.1 eV lower, or one with no barrier, in 6, where barriers averaged 1.0 eV. Six slower ones hadn't ended, and neither search can find a mechanism that wasn't among its routes.", "On our structures, mostly of non-metals, VASP's single points repeated 133 of r²SCAN+rVV10's barriers to 0.008 eV on average (1% of their mean size), and 159 reaction energies to 0.012 eV (1%). A finer k-mesh moved such values by under 0.01 eV on average (under 1%), and by 0.17 eV at most.", "Energies are electronic ones, extrapolated to no smearing, with no zero-point, thermal or entropy terms and no spin–orbit coupling. They hold for this slab and coverage, and the slab's size wasn't varied for this case."], "doubts": ["Some of these results are doubtful; see the notes after them."], "reacting_bonds": {"where_the_product's_search_began": "the As adatom takes a top Si atom's place, and pushes it out onto the surface"}, "outcome": "No path for this step was found, so the barrier is unknown. One search ended thus: “The search hadn't ended after 390 DFT calculations.” The product is the lowest that a separate search with the potential found, relaxed by DFT.", "values": [{"quantity": "barrier", "definition": "No path was found.", "eV": null}, {"quantity": "reaction energy", "definition": "The energy of the surface after the step less that of the surface before the step. It's negative where the step releases energy.", "eV": {"r²SCAN+rVV10": -0.36, "rev-vdW-DF2": -0.03, "RPBE": 0.0}, "zero_point_term_to_add_eV": {"r²SCAN+rVV10": 0.01}}], "notes": ["HSE06-D3(BJ)'s values are less sure, since the program warned of the surface before the step and the surface after the step (dispersion reference change)."], "states": {"about": "All of these are r²SCAN+rVV10's, unless a key names another method. An atom's number is its place in the cell, and a bonded neighbour is any atom within about 1.3 times the sum of the covalent radii, which at a saddle can be a mere contact. Energies count from the surface before the step, with any arriving gas far away. Bader's charges are left out where their basins were doubtful, and on a slab with covalent bonds between like atoms, where their signs can mislead. Löwdin's are on another scale, and are too positive by the electrons that their orbitals miss, as their mean shows. Atoms' moments are Hirshfeld's. A slab's gap and edges are those of the whole thin slab at its k-points, surface states and underside included, so they aren't the material's own. Those points omit Γ, so they can overstate even the slab's gap, and serve only to compare states. The dipole is the whole cell's, and is positive where its positive end is on top.", "in_order": [{"state": "the surface before the step", "is": "a minimum", "energy_eV": 0.0, "bonded_neighbours_Å": {"Si14": "Si13 2.34, Si30 2.38, Si26 2.42, As145 2.39", "As145": "Si14 2.39, Si26 2.39, Si10 2.42"}, "loewdin_charges_e": {"Si14": 0.17, "As145": -0.03, "mean of all atoms": 0.04}, "moments_muB": {"cell": 1.0, "Si13": 0.54}, "gap_eV": {"r²SCAN+rVV10": 0.51, "HSE06-D3(BJ)": 0.87}, "band_edges_from_the_vacuum_eV": {"r²SCAN+rVV10": {"highest_filled": -5.2, "lowest_empty": -4.69}, "HSE06-D3(BJ)": {"highest_filled": -5.35, "lowest_empty": -4.48}}, "dipole_e_Å": -0.28}, {"state": "the surface after the step", "is": "a minimum", "energy_eV": -0.36, "bonded_neighbours_Å": {"Si14": "Si13 2.35, Si9 2.36, Si25 2.41", "As145": "Si26 2.40, Si30 2.40, Si13 2.44"}, "loewdin_charges_e": {"Si14": -0.01, "As145": -0.11, "mean of all atoms": 0.04}, "moments_muB": {"cell": 1.0, "Si10": 0.55, "Si5": 0.46, "Si2": 0.45, "Si1": -0.45}, "gap_eV": {"r²SCAN+rVV10": 0.61, "HSE06-D3(BJ)": 0.96}, "band_edges_from_the_vacuum_eV": {"r²SCAN+rVV10": {"highest_filled": -5.23, "lowest_empty": -4.62}, "HSE06-D3(BJ)": {"highest_filled": -5.37, "lowest_empty": -4.41}}, "dipole_e_Å": -0.19, "other_bonds_since_the_reactants": "Si9–Si14, Si13–As145, Si14–Si25 and Si30–As145 formed, and Si10–As145, Si14–Si26, Si14–Si30 and Si14–As145 parted"}]}, "structures": {"about": "Positions in Å of the reacting groups and the atoms that hold them, with the vacuum along +z. The slab is periodic in its plane, so two bonded atoms may be printed a cell apart. The minima and saddles are r²SCAN+rVV10's.", "the surface before the step": "Si9 0.47 7.69 15.31; Si10 2.79 7.81 14.84; Si13 0.58 11.50 14.85; Si14 2.92 11.39 14.86; Si25 0.02 9.49 13.81; Si26 3.83 9.60 13.51; Si30 3.77 13.37 13.85; As145 4.07 9.57 15.89", "the surface after the step": "Si9 0.81 7.86 15.02; Si10 3.17 7.76 14.91; Si13 0.90 11.36 15.00; Si14 -0.43 9.66 15.91; Si25 0.04 9.61 13.55; Si26 3.77 9.67 13.72; Si30 3.73 13.38 13.75; As145 3.33 11.51 15.20"}, "notes_on_the_results": {"doubts": ["In at least one state a bare dimer is flat, with opposed spins, where the clean face's are buckled. "]}, "run_times": ["relaxations with the learned potential PET-MAD and D3(BJ), 5 runs (145 atoms): 59 to 428 s each on 8 vCPUs (AMD EPYC, Intel Xeon).", "r²SCAN+rVV10 relaxation in our DFT code, with the learned potential PET-MAD choosing the steps, 8 runs (145 atoms): 197 to 1,792 s each on 16 vCPUs (AMD EPYC).", "r²SCAN+rVV10 single point in our DFT code, with a search for lower electronic states, 8 runs (145 atoms): 100 to 459 s each on 16 vCPUs (AMD EPYC).", "search for the step's paths with the learned potential PET-MAD and D3(BJ), 2 runs (145 atoms): 4,879 to 5,688 s each on 16 vCPUs (AMD EPYC, Intel Xeon).", "r²SCAN+rVV10 search for saddles and their ends in our DFT code, with the learned potential PET-MAD choosing the steps, 2 runs (145 atoms): 35,851 to 54,083 s each on 16 vCPUs (AMD EPYC, Intel Xeon).", "search for the lowest product with the learned potential PET-MAD and D3(BJ) (145 atoms): 304 s on 16 vCPUs (AMD EPYC).", "rev-vdW-DF2 single point in our DFT code, with a search for lower electronic states, 2 runs (145 atoms): 126 to 442 s each on 16 vCPUs (AMD EPYC).", "RPBE single point in our DFT code, with a search for lower electronic states, 2 runs (145 atoms): 108 to 185 s each on 16 vCPUs (AMD EPYC).", "HSE06-D3(BJ) single point in our DFT code, with a search for lower electronic states, 2 runs (145 atoms): 24 to 25 s each on one H200.", "r²SCAN+rVV10 force constants by finite differences in our DFT code, 2 runs (145 atoms): 1,206 to 1,292 s each on 16 vCPUs (AMD EPYC)."]}